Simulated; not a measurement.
{"fragment": "MoOBr4", "formula": "MoOBr4", "face": "Mo(111)", "about": "Part of a network of reactions for the thermal atomic layer deposition of Mo on itself. The slab was cut from the crystal at rev-vdW-DF2's lattice (a = 3.149 Å), and is 9.7 Å thick, with its lowest 50% of atoms held. In rev-vdW-DF2 its surface energy is 8% above that of the lowest face that was tried, (110). In rev-vdW-DF2's tests of this slab with Cl, CO and an adatom, a finer k-mesh than the energies' moved an energy of adsorption by up to 0.03 eV (1.5%), a wider cell (where the site was the same) by 0.010 eV (0.6%), and more held layers by 0.06 eV (3.7%), where the percentages are of those energies' mean size.", "method": "Plane-wave PAW DFT. rev-vdW-DF2 made the structures and vibrations, from starts that learned potentials proposed, and r²SCAN+rVV10, optB88-vdW and RPBE are single points on those structures. optB88-vdW is close kin to rev-vdW-DF2, so their agreement shows little, and RPBE has no dispersion, so it binds large fragments too weakly. A star marks what is adsorbed. Each fragment is alone in its cell on a clean face, where a film that grows is crowded and rough. Energies are electronic, with no zero-point energy unless they say so. The slab is Mo84, with its lowest 42 atoms held, in a cell of 1.20 nm² by 27.5 Å, with a dipole correction. Its k-mesh is 2×2 shifted for structures and 3×3 shifted for energies, which are extrapolated from a Gaussian smearing of 0.2 eV. Each energy had a search for lower electronic states. rev-vdW-DF2's also tested for a magnet, and the other methods have spin only where it found one. Free molecules and solids were relaxed in rev-vdW-DF2 too, in cells and meshes of their own, and each method has one cutoff for them and the slab. Atoms count as bonded within 1.22 times the sum of their covalent radii plus 0.1 Å, and hollows of different stacking aren't told apart. Wavenumbers are with the slab held still, so by the reduced mass the stretch of a bond to one of its atoms is too low, by up to about half where that atom is much the lighter.", "search": "The learned potential PET-MAD relaxed 112 starts, which were made by docking it at random sites. It then tried 96 changes to the lowest. Another learned potential relaxed 144 more starts. DFT relaxed 3 of the proposed structures.", "known_errors": ["Against 9 binding energies of H, O and small molecules on Ru, Rh and Ir, derived from measurements, the mean absolute error was 0.33 eV (29% of the mean size) in rev-vdW-DF2, 0.49 (43%) in r²SCAN+rVV10, 0.33 (29%) in optB88-vdW and 0.29 (25%) in RPBE. In rev-vdW-DF2, all of them were too strong. RPBE's error is mostly that of NH₃ and two alkanes, which it binds too weakly or not at all. In rev-vdW-DF2, 7 differences between them of over 0.2 eV (0.61 on average) were 25% off, and 100% had the right sign. So rev-vdW-DF2 missed our pass mark (0.2 eV and 25%, with differences under 50% off and 85% right in sign). Trends between faces are barely tested. No measured case had a halogen, a precursor or a large ligand, or was on Mo or a compound.", "In all 26 whole reactions that were checked against tabulated enthalpies (of metal halides, carbonyls and RuO₄), all four methods put the way from the gaseous precursor to the film too far uphill, by a mean 1.6 to 1.9 eV a molecule (47% to 57% of the mean size). Their spread doesn't show this error, and how it's shared among the steps is unknown.", "A random 75 early fragments were searched again, about three times as hard and from another seed. In rev-vdW-DF2 that found a state over 0.1 eV lower (3% of a mean formation energy) in 6 of them, by at most 0.8 eV. The larger ones among them had had about 50 to 65 starts on PET-MAD, where later ones have 112."], "first_starts_that_became_something_else_on_PET-MAD": {"MoOBr2* + 2 Br*": 40, "MoOBr* + 3 Br*": 34, "MoOBr3* + Br*": 29, "MoO* + 4 Br*": 6, "others": 1}, "outcome": "No minimum was found in which it stays whole. In rev-vdW-DF2 the lowest of its starts relaxed to MoOBr2* + 2 Br*.", "run_times": ["a search for a fragment's poses with the learned potential PET-MAD (90 atoms): 1,065 s on 16 vCPUs (Intel Xeon).", "relaxations with a learned potential, and not DFT (90 atoms): 24 s on one shared H100.", "rev-vdW-DF2 relaxation of a slab, 4 runs (84 to 90 atoms): 71 to 594 s each on 16 vCPUs (AMD EPYC, Intel Xeon).", "rev-vdW-DF2 single point on a slab, with a search for lower electronic states, 2 runs (84 atoms): 73 to 595 s each on 16 vCPUs (AMD EPYC, Intel Xeon).", "r²SCAN+rVV10 single point on a slab, with a search for lower electronic states (84 atoms): 220 s on 16 vCPUs (AMD EPYC).", "optB88-vdW single point on a slab, with a search for lower electronic states (84 atoms): 70 s on 16 vCPUs (AMD EPYC).", "RPBE single point on a slab, with a search for lower electronic states (84 atoms): 80 s on 16 vCPUs (AMD EPYC)."]}